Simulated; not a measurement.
{"formula": "CaRh4In6", "space_group": "I-42m", "property": "Bader charges", "method": {"name": "r²SCAN, with Bader's analysis of the density", "program": "our DFT code", "known_error": "In our tests on over 100 crystals, our DFT code's and VASP's mean charges of an element differed by 0.01 e in the median, and by about 0.3 e at most, in perchlorates, where our DFT code's match a calculation with all the electrons."}, "notes": ["A Bader charge is not an oxidation state: in a salt it's usually smaller, and in an alloy it also counts how the atoms share the space.", "Our own script averages the atoms' charges, and gives any maximum of the density on a bond between two like atoms of a non-metal or metalloid to those atoms.", "Electrons between the atoms, as in an electride, count as an atom's unless the density has a maximum there."], "structure": {"cell": {"a": 6.902, "c": 9.923}, "sites": [["Ca", "2a", 0, 0, 0], ["Rh", "8i", 0.1714, 0.1714, 0.4244], ["In", "4c", 0, 0.5, 0], ["In", "8i", 0.1791, 0.1791, 0.7073]], "relaxed_in": "r²SCAN", "starting_structure": "a calculated one from the Alexandria database"}, "values": {"mean_charges_e": {"Ca": 1.41, "Rh": -0.91, "In": 0.37}, "mean_basin_volumes_Å3": {"Ca": 15.1, "Rh": 21.5, "In": 22.6}}, "ground_state": {"method": "r²SCAN", "program": "our DFT code", "energy_above_hull_meV_per_atom": 95, "magnetic_order": "none"}, "run_times": {"this_property": ["Our DFT code, r²SCAN single point with Bader charges (11 atoms, 7×7×7 k-mesh): 24 s on 4 vCPUs (AMD EPYC)."]}}